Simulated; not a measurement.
{"formula": "La3Cu4Zn4", "space_group": "Immm", "property": "relaxed structure and formation energy", "method": {"name": "r²SCAN", "program": "dft", "known_error": "On alloys and other crystals with few anions or none in our tests, it missed measured formation enthalpies by 0.05 eV per atom and volumes by 1.5% on average. Its competing phases and elements may have used any of our builds. Put on one zero, their energies agreed within 0.13 meV per atom in nine of ten, but about one magnetic run in fifty ended in another state."}, "notes": ["A learned potential took the relaxation's first steps, and DFT finished it. No distortion of lower symmetry was looked for, except any that an order of spins or orbitals brings, so the crystal may be unstable against one.", "The hull is built from a list of measured and predicted phases of these elements, in the same method. Most of those were relaxed by a learned potential and then loosely by DFT, which in a few left the potential's cell as it was.", "In our tests the cohesive energies of 22 transition metals missed by 0.4 eV per atom on average, and a compound carries its elements' errors in proportion.", "The states at the Fermi level are averaged over about 0.1 eV.", "A label such as La1 counts that element's sites, in the structure's order.", "The formation energy is relative to double hcp La, fcc Cu and hcp Zn."], "caution": "Some of these results are doubtful; see the notes after them.", "values": {"formation_energy_eV_per_atom": -0.251, "energy_above_hull_meV_per_atom": 43, "cohesive_energy_eV_per_atom": 3.27, "band_gap_eV": 0.0, "states_at_fermi_level_per_eV_per_atom": 0.64, "unenhanced_sommerfeld_coefficient_mJ_per_K2_per_mol_of_atoms": 1.52, "density_g_per_cm3": 7.21, "volume_Å3_per_atom": 19.51, "magnetic_order": "none", "dimensions_of_bonding": 3, "is_polar": false, "nearest_neighbours_Å": {"Cu–Cu": 2.56, "Cu–Zn": 2.58, "La–Cu": 3.03}, "neighbours": {"La1": "6 Cu (2 at 3.05 and 4 at 3.12 Å), 8 Zn at 3.46 Å and 4 La at 4.02 Å", "La2": "6 Cu (2 at 3.03 and 4 at 3.12 Å), 6 Zn (2 at 3.10 and 4 at 3.14 Å) and 3 La (1 at 3.74 and 2 at 4.02 Å) [2 more Cu at 3.74 Å]", "Cu1": "1 Cu at 2.56 Å, 2 Zn at 2.58 Å and 6 La at 3.12 Å", "Cu2": "6 Zn (4 at 2.59 and 2 at 2.78 Å) and 3 La (2 at 3.03 and 1 at 3.05 Å)", "Zn": "4 Cu (1 at 2.58, 2 at 2.59 and 1 at 2.78 Å), 1 Zn at 2.61 Å and 5 La (1 at 3.10, 2 at 3.14 and 2 at 3.46 Å) [2 more Zn at 3.27 Å]"}, "lowest_mixture_of_other_formulas": [{"formula": "LaCu2", "space_group": "P6/mmm", "share_of_atoms": 0.364, "formation_energy_eV_per_atom": -0.195, "structure_is_from": "the Materials Project"}, {"formula": "LaCu2Zn3", "space_group": "P6/mmm", "share_of_atoms": 0.364, "formation_energy_eV_per_atom": -0.313, "structure_is_by_analogy": true}, {"formula": "LaZn2", "space_group": "Imma", "share_of_atoms": 0.273, "formation_energy_eV_per_atom": -0.4, "structure_is_from": "the Materials Project"}], "energy_above_that_mixture_meV_per_atom": 43}, "structure": {"cell": {"a": 4.273, "b": 7.107, "c": 14.139}, "sites": [["La", "2a", 0, 0, 0], ["La", "4j", 0.5, 0, 0.3676], ["Cu", "4h", 0, 0.18, 0.5], ["Cu", "4i", 0, 0, 0.2155], ["Zn", "8l", 0, 0.3161, 0.331]], "relaxed_in": "r²SCAN", "before_relaxation": {"source": "a calculated one from the Alexandria database", "space_group": "Immm", "cell": {"a": 4.34, "b": 7.112, "c": 14.257}, "sites": [["La", "2a", 0, 0, 0], ["La", "4j", 0.5, 0, 0.3664], ["Cu", "4h", 0, 0.18, 0.5], ["Cu", "4i", 0, 0, 0.2157], ["Zn", "8l", 0, 0.3145, 0.3321]]}}, "notes_on_the_results": {"notes": ["Another structure of this formula, one from Alexandria in space group Immm too but with its atoms arranged differently, lies 13 meV per atom below the crystal. That structure has a formation energy of −0.264 eV per atom and 20.2 Å³ per atom, and is listed with 11 atoms in its primitive cell. On its own mesh of k-points, that structure's gap is zero in r²SCAN.", "No lower state came from starting with parallel or opposed spins."]}, "run_times": {"relaxation_and_ground_state": ["The learned potential PET-MAD, first guess at the structure, which DFT may not use (11 atoms): 14 s on 4 vCPUs (AMD EPYC).", "r²SCAN single point, 9 runs (11 atoms): from 19 s (240 k-points, light settings) to 44 s (160 k-points, spin-polarised, light settings) on 4 vCPUs (Intel Xeon), summing to 4.5 min.", "r²SCAN single point, 3 runs (22 atoms, spin-polarised, light settings): from 19 s (80 k-points) to 82 s (120 k-points) on 16 vCPUs (Intel Xeon), summing to 2.6 min.", "r²SCAN relaxation (11 atoms, 192 k-points, 5 steps): 16 s on 16 vCPUs (Intel Xeon).", "r²SCAN single point with band energies (11 atoms, 192 k-points, bands at 171 k-points): 23 s on 16 vCPUs (Intel Xeon).", "Together these used 71 vCPU-minutes."]}}